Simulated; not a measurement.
{"formula": "Hf2ZrNbO", "space_group": "P4/mmm", "property": "optical response and colour of a metal", "method": {"name": "r²SCAN", "program": "dft", "known_error": "In our tests on 21 metals, its reflectance near 633 nm missed the measured one by 4 percentage points in the median, but by 19 to 28 in copper, TiN and AuAl₂, and in an earlier test by 38 in VN."}, "notes": ["The spectrum is that of independent particles, without local fields or spin–orbit coupling. The free electrons' damping isn't calculated, but taken as 0.1 eV. The transitions between bands are smeared by 0.1 eV, and their lifetimes, which would smooth peaks and dips, are left out.", "A reflectance is a flat surface's at normal incidence, and the colour is that of its mirror reflection in daylight. They and ε are means over polarisations. The film is free-standing and has that mean ε, and the sunlight is AM1.5G. The sphere is far smaller than the wavelength, and a value for a range is a mean over photon energy.", "The lowest plasmon is taken as the first energy at which ε₁ rises through zero with an ε₂ under 2, or under 5 if that zero is sharp. The strongest peak of energy loss can lie far higher. Over 8 eV ε₁ often grazes zero, so the plasmon can be many eV wide, and another zero could have counted. Its energy hasn't been tested against measurement."], "structure": {"cell": {"a": 4.424, "c": 4.523}, "sites": [["Hf", "2e", 0, 0.5, 0.5], ["Zr", "1a", 0, 0, 0], ["Nb", "1c", 0.5, 0.5, 0], ["O", "1b", 0, 0, 0.5]], "relaxed_in": "r²SCAN", "starting_structure": "a calculated one from the Alexandria database"}, "values": {"unscreened_plasma_energy_of_free_electrons_eV": 4.62, "least_unscreened_plasma_energy_over_polarisations_eV": 4.53, "polarisation_of_plasmon_and_onset": "none, as they are those of the mean ε", "lowest_plasmon_eV": 9.43, "interband_onset_eV": null, "reflectance_percent": {"450 nm": 51, "550 nm": 59, "633 nm": 58, "650 nm": 58}, "permittivity_at_633_nm": {"ε1": -3.1, "ε2": 23}, "interband_ε2": {"0.5 eV": 35, "0.75 eV": 38, "1 eV": 42, "1.25 eV": 43, "1.5 eV": 32, "2 eV": 23, "3 eV": 14, "5 eV": 8.6}, "plasmonic_quality_−ε1/ε2_at_633_nm": 0.13, "colour_CIELAB": {"L*": 81, "a*": 0, "b*": 6, "C*": 6}, "sunlight_absorbed_by_an_opaque_piece_percent": 39, "daylight_through_a_10_nm_film_percent": 23, "width_of_hyperbolic_range_eV": 0.0, "absorption_of_a_small_sphere_in_water_um2_per_um3": {"400 to 700 nm": 16, "700 to 1350 nm": 4.2}, "mean_interband_ε2_from_800_to_2500_nm": 39}, "ground_state": {"method": "r²SCAN", "program": "dft", "energy_above_hull_meV_per_atom": 92, "magnetic_order": "none"}, "notes_on_the_results": {"notes": ["The free electrons' plasma energy is 4.62 eV (4.7 across c and 4.5 along c). The mean ε₁ first rises through zero at 0.74 eV, but with an ε₂ of 43 that is too damped to count as a plasmon. The lowest zero that is sharp, or has little loss, is the plasmon at 9.43 eV.", "Up to 8 eV, the mean ε₂ of the transitions between bands has local peaks of 44 at 1.2 eV and 9.9 at 5.2 eV. It is already over 1 at 0.3 eV, the lowest energy that is looked at, so no onset is given. A clear window, in which it stays under 1 just above the plasmon, is looked for only where the plasmon lies under 5 eV.", "At 633 nm, depending on the polarisation, it reflects 57% across c and 62% along c, a contrast of 5 points.", "Between 0.5 and 5 eV, a small sphere of it in water absorbs with its most prominent peak at 4.44 eV, where its cross-section for each volume is 57 μm² per μm³ and ε is −0.51 + 6.7i for the polarisation that absorbs most. The sphere's plasmon needs ε₁ near −3.5 and a small ε₂.", "From 4.50 eV to 4.86 eV, ε₁ is negative for one polarisation and positive for another, and that is the widest of several such stretches. But to count as hyperbolic it has to be larger in size than ε₂ in both, and no such range is 0.05 eV wide. Within that stretch it comes nearest at 4.58 eV, where ε is −0.70 + 7.7i across c and 0.69 + 7.0i along c."]}, "run_times": {"this_property": ["r²SCAN single point with independent-particle optics (5 atoms, 640 k-points, 320-point k-mesh for the optics, 90 bands, k·p interpolation between the k-points): 42 s on 4 vCPUs (AMD EPYC)."]}}